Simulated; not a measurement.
{"formula": "Na3ErCl6", "space_group": "P2_1/c", "property": "lattice thermal conductivity", "of": {"temperature_K": 600}, "method": {"name": "the phonons' Boltzmann equation with three-phonon, four-phonon and isotope scattering, and wave-like tunnelling between branches, on forces from r²SCAN+rVV10", "program": "Our DFT code, phono3py 4.13 and FourPhonon 1.3, with our own scripts for the force constants", "known_error": "In our tests near 300 K, some in PBEsol, crystals that were too anharmonic for this method or had imaginary modes came out at 0.3 to 4 times the measured value."}, "notes": ["An element's sites are numbered in the order in which the structure lists them.", "Wavevectors q are in the reciprocal axes of the conventional cell.", "Our tests of these vibrations against measurement had no crystal with a partly filled 4f shell in the core.", "The remaining notes are on the crystal's structure and ground state.", "Only estimates put some other structures of this formula higher, so one may still be lower. They rest partly on a stored DFT result in VASP's r²SCAN+rVV10, shifted by a fit to the scale of our DFT code's r²SCAN+rVV10, and partly on a structure that a learned potential relaxed, and DFT didn't.", "Er is calculated as trivalent, with its 4f electrons held in the core, so their moment and levels are left out. Its PAW file is pslibrary's, regenerated with an added f projector that was set by agreement with VASP.", "The gap in r²SCAN+rVV10 is usually too narrow, but the 4f levels that are left out, above all Pr's and Tb's, can really lie inside a wide gap, and make the real one narrower still."], "caution": "Some of these results are doubtful; see the notes after them.", "values": {"conductivity_W_per_m_K": null}, "structure": {"cell": {"a": 6.677, "b": 7.204, "c": 11.895, "beta": 123}, "sites": [["Na", "2a", 0, 0, 0], ["Na", "4e", 0.2083, 0.0887, 0.7428], ["Er", "2d", 0.5, 0, 0.5], ["Cl", "4e", 0.114, 0.1796, 0.4317], ["Cl", "4e", 0.254, 0.6934, 0.4217], ["Cl", "4e", 0.4051, 0.0604, 0.2589]], "relaxed_in": "r²SCAN+rVV10", "starting_structure": "a measured one from the Crystallography Open Database"}, "ground_state": {"method": "r²SCAN+rVV10", "program": "our DFT code", "energy_above_hull_meV_per_atom": 0, "magnetic_order_without_4f_moments": "none"}, "notes_on_the_results": {"notes": ["The conductivity isn't settled, since in displacements as large as thermal motion's at 600 K the cubic forces are 37.3% of the harmonic ones, and we trust force constants of the lattice at rest only up to 30%. The fitted force constants give no imaginary phonon.", "Its phonons' widths are on average 45.8% of their frequencies, counting none as over 100%, where we trust this perturbation theory only up to 8%. Without four-phonon scattering, whose calculated rates are unsure once they are so high, the mean width would be 23.0%. The solution itself came to 0.36 W/(m K), as a mean over directions. That and the figures below may be far off, and count as no values. In our tests, crystals that were too anharmonic mostly came out at 0.4 to 0.9 times their measured conductivities, but CuI at 4 times. The force constants were fitted to the forces in 70 randomly displaced supercells, with Born charges found by perturbation theory in our DFT code with r²SCAN.", "By direction, the solution came to 0.34 W/(m K) along a, 0.37 along b and 0.36 along c.", "The heat capacity is 1.70 MJ/(m³ K). In displacements as large as classical thermal motion's, the cubic forces are 37% of the harmonic ones. The strongest bonds set that figure, which says little of a loosely held atom. Over all the modes, most of which carry little heat, the phonons' widths are on average 45.8% of their frequencies, and would be 23.0% without four-phonon scattering. Four-phonon collisions make 44% of the scattering of those that carry the heat.", "Half of the heat is carried by phonons below 28 cm⁻¹, and nine tenths below 243, in a spectrum that reaches 300. Half is carried by free paths of over 0.97 nm, in modes that hold 0.58% of the heat capacity. Half is carried by phonons that are faster than 1.7 km/s, and half by those that live longer than 0.52 ps. These medians follow whichever modes still carry the heat, so more scattering can raise them.", "By frequency, in steps of 50 cm⁻¹ from zero, the shares of the heat are 63, 9, 10, 3, 6 and 9%. By branch, counted from the lowest at each wavevector, the first 6 carry 22, 21, 15, 2, 2 and 1%, and the other 54 together 37%.", "These are the 8 modes with the largest shares of the heat on this mesh of 315 wavevectors, each with its number of equivalent wavevectors, its frequency, speed and lifetime, and their joint share: branch 3 at q = (0, 1/7, 0), ×2, 27 cm⁻¹, 3.9 km/s, 2.3 ps, 5.9%; branch 3 at q = (0, 0, 1/5), ×2, 24 cm⁻¹, 3.5 km/s, 2.6 ps, 4.9%; branch 1 at q = (0, 0, 1/5), ×2, 11 cm⁻¹, 1.8 km/s, 9.4 ps, 4.8%; branch 2 at q = (0, 1/7, 1/5), ×4, 21 cm⁻¹, 2.0 km/s, 2.8 ps, 2.9%; branch 2 at q = (1/9, 1/7, −1/5), ×4, 18 cm⁻¹, 1.9 km/s, 2.6 ps, 2.5%; branch 2 at q = (1/9, 1/7, 0), ×4, 19 cm⁻¹, 2.1 km/s, 1.9 ps, 2.3%; branch 1 at q = (1/9, 0, −1/5), ×2, 11 cm⁻¹, 1.9 km/s, 4.3 ps, 2.2%; branch 2 at q = (0, 0, 1/5), ×2, 12 cm⁻¹, 1.8 km/s, 4.0 ps, 2.0%. The modes nearest Γ also stand for the longer waves that the mesh misses, so their shares, and those of the lowest frequencies, depend on the mesh. The four-phonon rates are sampled at random, so the lifetime and share of a mode that is scattered mostly that way can be far off.", "It would be 18% higher without four-phonon scattering, the same with one isotope of each element, and the same by relaxation times, which treat every collision as resisting the flow. Tunnelling between modes gives 82% of it, or 0.30 W/(m K), which is left out of the shares of the heat above. Our own correction for the longest sound waves, which phono3py's mesh samples poorly, gives 3% of the conductivity. In grains of 100 nm, whose walls scatter every phonon, it is 0.36 W/(m K), or 100% as much. That includes 0.30 W/(m K) of tunnelling, which was calculated again with the walls' scattering added to the modes' widths. Of the heat in those grains, tunnelling aside, half is carried below 30 cm⁻¹ and nine tenths below 246, and the lowest three branches carry 56%. With tunnelling, the conductivity within such a grain is 0.34 W/(m K) along a, 0.37 along b and 0.36 along c. Tunnelling isn't calculated again for the mean values without four-phonon scattering and with one isotope of each element, but is held at 0.30 W/(m K).", "By the fitted force constants, the lowest optical mode at Γ is 25 cm⁻¹, with 58% of its kinetic energy on Cl (32% on Cl1 and 25% on Cl2), 26% on Er and 16% on Na (13% on Na2); and the lowest mode of the waves that double the cell, at q = (0, 0, 1/2), is 26 cm⁻¹, moving the atoms mostly along a, with 47% of its kinetic energy on Cl (20% on Cl1 and 15% on Cl2), 40% on Er and 13% on Na. Under 40 cm⁻¹ the fit can be off by tens of cm⁻¹, and can hide a weak instability. A mode can be low because its atoms are heavy, so these shares needn't show which atom is held most loosely.", "At 600 K its phonons are strongly damped. Heat then also shifts their frequencies, which is left out, and can change the value by a third or more. The 4f levels of Er, which scatter phonons and hold heat in a real crystal, are left out.", "A separate calculation of its harmonic spectrum, by frozen waves, found no imaginary mode at its own wavevectors."]}, "run_times": {"this_property": ["Drawing of randomly displaced supercells: 2 s on 4 vCPUs (AMD EPYC).", "Our DFT code, r²SCAN+rVV10 single point, 74 runs: from 6 s (60 atoms, 2 k-points) to 30 s (100 atoms, 6 k-points) on 16 vCPUs (AMD EPYC), summing to 16 min.", "Our DFT code, r²SCAN DFPT permittivity and Born charges with their ground state (20 atoms, 24 k-points, 96-point k-mesh for the field's response in a reduced basis): 2.1 min on 16 vCPUs (AMD EPYC).", "phono3py and FourPhonon, phonon Boltzmann transport with three-phonon scattering and randomly sampled four-phonon processes, after a fit of force constants to given forces (20 atoms, 315 three-phonon q-points): 4.4 min on 16 vCPUs (Intel Xeon).", "Together these used 6.1 vCPU-hours."]}}